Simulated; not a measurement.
{"series": "F, at the vacancy that O75 leaves in a stack of amorphous Al₂O₃ on amorphous InGa₃Zn₂O₈, and in stacks made from the same glass, by the channel's share of In among In and Ga", "what_changes": "the channel's share of In among In and Ga, and with it the glass's own bonds and built-in field, as it rearranged when its cations were replaced. So a change between members is partly an accident of this small cell, and needn't have the sign of the mean over a film", "about": "These values are gathered from the members' own records, and the series may have further members that aren't given here. A pair of members is compared in the methods that have both. The methods disagree on it if two put it in opposite orders, each by more than any stated margin, and it's otherwise too close to tell if one is within that margin. Signs are counted likewise. A percentage is null where the mean size is within the margin. Agreement between methods doesn't show that they're right.", "quantities": [{"quantity": "the binding energy against the free atoms or radicals, in eV, with the Fermi level at mid-gap in the material that each member names", "methods_and_checks": [{"for": ["50%: a vacancy of O, with amorphous InGaZnO₄"], "about": "Plane-wave PAW DFT, with waves that fade out about a cutoff of 510 eV and end at 561, the one k-point (¼, ¼, ¼) and 0.01 eV of Gaussian smearing. The meta-GGA r²SCAN and the screened hybrid HSE06 each relaxed all the atoms, at a fixed lattice. The learned potential PET-MAD proposed the forms. Each defect is in its lowest held charge, and a group such as OH is whole unless a note says otherwise. A layer's band edges are calculated apart, in the same functional on a k-mesh, and lined up by the potential at its inner atoms. They are the bulk material's, and lack a thin layer's confinement, though a monolayer's are those of the lone sheet. A crystal's have r²SCAN's shift from spin–orbit coupling, which nothing else has, and a glass's lie in the tails of its bands. Against 10 measured activation energies of H₂'s reaction with dangling bonds and of the H's loss, with zero-point terms, HSE06 was 0.35 eV off on average (16% of their size). That missed our marks, but beat predicting no change between like cases. The others' mean misses were: HISS 0.36 eV (17%), r²SCAN 0.39 eV (18%). At the Si and Ge of a channel, its barriers counted from H₂ in the gas were on average 0.33 eV too low (21%), and its energies to free an H atom 0.48 eV too high (18%). Some of the measured barriers count from H₂ dissolved in the oxide, which could move that first error by 0.1 eV (6%) either way. Those are all in Si, SiGe, SiC or SiO₂, and no other material's, passivant's or step's energy was checked. r²SCAN's anharmonic X–H stretches were on average 2.6% from 12 measured ones, some of them on free surfaces. That failed our check, as it did no better between like cases than predicting no change. Against 10 measured levels of dangling bonds at Si and SiC under SiO₂, HSE06 was 0.58 eV off on average (28% of the gap). That failed our check, as it did no better between like cases than predicting no change. On Si its +1/0 levels were on average 0.31 eV too low (28%), and its 0/−1 levels 0.13 eV too high (12%). On SiC those of a C adatom over a second-layer C, which may not be the measured centre, were 2.01 eV too high (62%). Against 46 measured levels of main-group defects in bulk crystals, placed in the middle of such stacks' channels, HSE06 gave a value for 43, and was 0.13 eV off on average (7% of the gap). That missed our marks, but beat predicting no change between like cases. Against 24 measured levels of transition metals placed likewise, HSE06 was 0.18 eV off on average (13% of the gap). That passed our check. Against 9 measured levels in insulators, which are less surely assigned, HSE06 gave a value for 7, and was 0.54 eV off on average (8% of the insulator's calculated gap), mostly too low. That missed our marks, but beat predicting no change between like cases. Against 36 measured valence offsets at insulators, HSE06 was 0.73 eV off on average (36% of their size), mostly too low. That missed our marks, but beat predicting no change between like cases. HSE06's isotropic hyperfine couplings were a median of 22% from 9 measured ones. That missed our marks, but beat predicting no change between like cases. For amorphous Al₂O₃ on amorphous InGaZnO₄, the HSE06 barrier for holes from amorphous InGaZnO₄ into amorphous Al₂O₃, as a mean over its interfaces, is 1.21 eV (127%) under one laboratory's measurement, and has the opposite sign, so which side's band edge is the higher is probably wrong here."}, {"for": ["75%: a vacancy of O, with amorphous In₃GaZn₂O₈"], "about": "Plane-wave PAW DFT, with waves that fade out about a cutoff of 510 eV and end at 561, the one k-point (¼, ¼, ¼) and 0.01 eV of Gaussian smearing. The meta-GGA r²SCAN and the screened hybrid HSE06 each relaxed all the atoms, at a fixed lattice. The learned potential PET-MAD proposed the forms. Each defect is in its lowest held charge, and a group such as OH is whole unless a note says otherwise. A layer's band edges are calculated apart, in the same functional on a k-mesh, and lined up by the potential at its inner atoms. They are the bulk material's, and lack a thin layer's confinement, though a monolayer's are those of the lone sheet. A crystal's have r²SCAN's shift from spin–orbit coupling, which nothing else has, and a glass's lie in the tails of its bands. Against 10 measured activation energies of H₂'s reaction with dangling bonds and of the H's loss, with zero-point terms, HSE06 was 0.35 eV off on average (16% of their size). That missed our marks, but beat predicting no change between like cases. The others' mean misses were: HISS 0.36 eV (17%), r²SCAN 0.39 eV (18%). At the Si and Ge of a channel, its barriers counted from H₂ in the gas were on average 0.33 eV too low (21%), and its energies to free an H atom 0.48 eV too high (18%). Some of the measured barriers count from H₂ dissolved in the oxide, which could move that first error by 0.1 eV (6%) either way. Those are all in Si, SiGe, SiC or SiO₂, and no other material's, passivant's or step's energy was checked. r²SCAN's anharmonic X–H stretches were on average 2.6% from 12 measured ones, some of them on free surfaces. That failed our check, as it did no better between like cases than predicting no change. Against 10 measured levels of dangling bonds at Si and SiC under SiO₂, HSE06 was 0.58 eV off on average (28% of the gap). That failed our check, as it did no better between like cases than predicting no change. On Si its +1/0 levels were on average 0.31 eV too low (28%), and its 0/−1 levels 0.13 eV too high (12%). On SiC those of a C adatom over a second-layer C, which may not be the measured centre, were 2.01 eV too high (62%). Against 46 measured levels of main-group defects in bulk crystals, placed in the middle of such stacks' channels, HSE06 gave a value for 43, and was 0.13 eV off on average (7% of the gap). That missed our marks, but beat predicting no change between like cases. Against 24 measured levels of transition metals placed likewise, HSE06 was 0.18 eV off on average (13% of the gap). That passed our check. Against 9 measured levels in insulators, which are less surely assigned, HSE06 gave a value for 7, and was 0.54 eV off on average (8% of the insulator's calculated gap), mostly too low. That missed our marks, but beat predicting no change between like cases. Against 36 measured valence offsets at insulators, HSE06 was 0.73 eV off on average (36% of their size), mostly too low. That missed our marks, but beat predicting no change between like cases. HSE06's isotropic hyperfine couplings were a median of 22% from 9 measured ones. That missed our marks, but beat predicting no change between like cases."}], "members": [{"member": "50%: a vacancy of O, with amorphous InGaZnO₄", "note": "At mid-gap HSE06 has the charge +2 when bare, and +1 with the passivant. Bare: In HSE06's charge +2 every held start rebonded, so that the defect left the site at which it was made, or spread into the glass. A level to a charge that stayed includes that rearrangement, which needn't be undone when the carrier returns.", "HSE06": 2.8, "HISS": 2.97, "r²SCAN": 3.4}, {"member": "75%: a vacancy of O, with amorphous In₃GaZn₂O₈", "note": "At mid-gap HSE06 has the charge +2 when bare, and +1 with the passivant. Bare: In HSE06's charge +2 the atoms that have moved or rebonded reach nearly or right across the cell, so that form may need its own periodic images. In HSE06's charge +1 the passivated vacancy has moved or spread, by the test that the bare one has. Such a charge's energies and levels include that rearrangement. Bare: In HSE06's charge +2 every held start rebonded, so that the defect left the site at which it was made, or spread into the glass. A level to a charge that stayed includes that rearrangement, which needn't be undone when the carrier returns. Bare: In charge +2 the atoms ended in different forms in HSE06 and r²SCAN, so part of their difference is one of structure. With the passivant: In HSE06 these atoms have left their sites in the clean stack, by up to 4.6 Å: in charge +1, F271 and O243. The energies and levels of such a charge include that rearrangement.", "HSE06": 2.78, "HISS": 2.8, "r²SCAN": 3.57}], "agreement": {"margin": 0.05, "all methods": {"on_each_member's_sign": {"agree": 2, "disagree": 0}, "on_each_pair's_order": {"agree": 0, "disagree": 1}}, "HISS against HSE06": {"on_each_member's_sign": {"agree": 2, "disagree": 0}, "on_each_pair's_order": {"agree": 0, "disagree": 0, "too_close_to_tell": 1}, "mean_difference": 0.095, "mean_absolute_difference_as_percent_of_the_mean_size": 3.4, "mean_absolute_difference_in_changes_between_members_as_percent_of_their_mean_size": null}, "r²SCAN against HSE06": {"on_each_member's_sign": {"agree": 2, "disagree": 0}, "on_each_pair's_order": {"agree": 0, "disagree": 0, "too_close_to_tell": 1}, "mean_difference": 0.695, "mean_absolute_difference_as_percent_of_the_mean_size": 24.9, "mean_absolute_difference_in_changes_between_members_as_percent_of_their_mean_size": null}}}, {"quantity": "the energy that passivation takes up, in eV, with atoms exchanged with their elements and the Fermi level at mid-gap in the material that each member names", "methods_and_checks": [{"for": ["50%: a vacancy of O, with amorphous InGaZnO₄"], "about": "Plane-wave PAW DFT, with waves that fade out about a cutoff of 510 eV and end at 561, the one k-point (¼, ¼, ¼) and 0.01 eV of Gaussian smearing. The meta-GGA r²SCAN and the screened hybrid HSE06 each relaxed all the atoms, at a fixed lattice. The learned potential PET-MAD proposed the forms. Each defect is in its lowest held charge, and a group such as OH is whole unless a note says otherwise. A layer's band edges are calculated apart, in the same functional on a k-mesh, and lined up by the potential at its inner atoms. They are the bulk material's, and lack a thin layer's confinement, though a monolayer's are those of the lone sheet. A crystal's have r²SCAN's shift from spin–orbit coupling, which nothing else has, and a glass's lie in the tails of its bands. Against 10 measured activation energies of H₂'s reaction with dangling bonds and of the H's loss, with zero-point terms, HSE06 was 0.35 eV off on average (16% of their size). That missed our marks, but beat predicting no change between like cases. The others' mean misses were: HISS 0.36 eV (17%), r²SCAN 0.39 eV (18%). At the Si and Ge of a channel, its barriers counted from H₂ in the gas were on average 0.33 eV too low (21%), and its energies to free an H atom 0.48 eV too high (18%). Some of the measured barriers count from H₂ dissolved in the oxide, which could move that first error by 0.1 eV (6%) either way. Those are all in Si, SiGe, SiC or SiO₂, and no other material's, passivant's or step's energy was checked. r²SCAN's anharmonic X–H stretches were on average 2.6% from 12 measured ones, some of them on free surfaces. That failed our check, as it did no better between like cases than predicting no change. Against 10 measured levels of dangling bonds at Si and SiC under SiO₂, HSE06 was 0.58 eV off on average (28% of the gap). That failed our check, as it did no better between like cases than predicting no change. On Si its +1/0 levels were on average 0.31 eV too low (28%), and its 0/−1 levels 0.13 eV too high (12%). On SiC those of a C adatom over a second-layer C, which may not be the measured centre, were 2.01 eV too high (62%). Against 46 measured levels of main-group defects in bulk crystals, placed in the middle of such stacks' channels, HSE06 gave a value for 43, and was 0.13 eV off on average (7% of the gap). That missed our marks, but beat predicting no change between like cases. Against 24 measured levels of transition metals placed likewise, HSE06 was 0.18 eV off on average (13% of the gap). That passed our check. Against 9 measured levels in insulators, which are less surely assigned, HSE06 gave a value for 7, and was 0.54 eV off on average (8% of the insulator's calculated gap), mostly too low. That missed our marks, but beat predicting no change between like cases. Against 36 measured valence offsets at insulators, HSE06 was 0.73 eV off on average (36% of their size), mostly too low. That missed our marks, but beat predicting no change between like cases. HSE06's isotropic hyperfine couplings were a median of 22% from 9 measured ones. That missed our marks, but beat predicting no change between like cases. For amorphous Al₂O₃ on amorphous InGaZnO₄, the HSE06 barrier for holes from amorphous InGaZnO₄ into amorphous Al₂O₃, as a mean over its interfaces, is 1.21 eV (127%) under one laboratory's measurement, and has the opposite sign, so which side's band edge is the higher is probably wrong here."}, {"for": ["75%: a vacancy of O, with amorphous In₃GaZn₂O₈"], "about": "Plane-wave PAW DFT, with waves that fade out about a cutoff of 510 eV and end at 561, the one k-point (¼, ¼, ¼) and 0.01 eV of Gaussian smearing. The meta-GGA r²SCAN and the screened hybrid HSE06 each relaxed all the atoms, at a fixed lattice. The learned potential PET-MAD proposed the forms. Each defect is in its lowest held charge, and a group such as OH is whole unless a note says otherwise. A layer's band edges are calculated apart, in the same functional on a k-mesh, and lined up by the potential at its inner atoms. They are the bulk material's, and lack a thin layer's confinement, though a monolayer's are those of the lone sheet. A crystal's have r²SCAN's shift from spin–orbit coupling, which nothing else has, and a glass's lie in the tails of its bands. Against 10 measured activation energies of H₂'s reaction with dangling bonds and of the H's loss, with zero-point terms, HSE06 was 0.35 eV off on average (16% of their size). That missed our marks, but beat predicting no change between like cases. The others' mean misses were: HISS 0.36 eV (17%), r²SCAN 0.39 eV (18%). At the Si and Ge of a channel, its barriers counted from H₂ in the gas were on average 0.33 eV too low (21%), and its energies to free an H atom 0.48 eV too high (18%). Some of the measured barriers count from H₂ dissolved in the oxide, which could move that first error by 0.1 eV (6%) either way. Those are all in Si, SiGe, SiC or SiO₂, and no other material's, passivant's or step's energy was checked. r²SCAN's anharmonic X–H stretches were on average 2.6% from 12 measured ones, some of them on free surfaces. That failed our check, as it did no better between like cases than predicting no change. Against 10 measured levels of dangling bonds at Si and SiC under SiO₂, HSE06 was 0.58 eV off on average (28% of the gap). That failed our check, as it did no better between like cases than predicting no change. On Si its +1/0 levels were on average 0.31 eV too low (28%), and its 0/−1 levels 0.13 eV too high (12%). On SiC those of a C adatom over a second-layer C, which may not be the measured centre, were 2.01 eV too high (62%). Against 46 measured levels of main-group defects in bulk crystals, placed in the middle of such stacks' channels, HSE06 gave a value for 43, and was 0.13 eV off on average (7% of the gap). That missed our marks, but beat predicting no change between like cases. Against 24 measured levels of transition metals placed likewise, HSE06 was 0.18 eV off on average (13% of the gap). That passed our check. Against 9 measured levels in insulators, which are less surely assigned, HSE06 gave a value for 7, and was 0.54 eV off on average (8% of the insulator's calculated gap), mostly too low. That missed our marks, but beat predicting no change between like cases. Against 36 measured valence offsets at insulators, HSE06 was 0.73 eV off on average (36% of their size), mostly too low. That missed our marks, but beat predicting no change between like cases. HSE06's isotropic hyperfine couplings were a median of 22% from 9 measured ones. That missed our marks, but beat predicting no change between like cases."}], "members": [{"member": "50%: a vacancy of O, with amorphous InGaZnO₄", "note": "At mid-gap HSE06 has the charge +2 when bare, and +1 with the passivant. Bare: In HSE06's charge +2 every held start rebonded, so that the defect left the site at which it was made, or spread into the glass. A level to a charge that stayed includes that rearrangement, which needn't be undone when the carrier returns.", "HSE06": -2.02, "HISS": -2.33, "r²SCAN": -2.54}, {"member": "75%: a vacancy of O, with amorphous In₃GaZn₂O₈", "note": "At mid-gap HSE06 has the charge +2 when bare, and +1 with the passivant. Bare: In HSE06's charge +2 the atoms that have moved or rebonded reach nearly or right across the cell, so that form may need its own periodic images. In HSE06's charge +1 the passivated vacancy has moved or spread, by the test that the bare one has. Such a charge's energies and levels include that rearrangement. Bare: In HSE06's charge +2 every held start rebonded, so that the defect left the site at which it was made, or spread into the glass. A level to a charge that stayed includes that rearrangement, which needn't be undone when the carrier returns. Bare: In charge +2 the atoms ended in different forms in HSE06 and r²SCAN, so part of their difference is one of structure. With the passivant: In HSE06 these atoms have left their sites in the clean stack, by up to 4.6 Å: in charge +1, F271 and O243. The energies and levels of such a charge include that rearrangement.", "HSE06": -2.0, "r²SCAN": -2.72}]}]}